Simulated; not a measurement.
{"film": "amorphous In–Hf–Zn oxide (In:Hf:Zn = 3:1:2)", "defect": "an oxygen vacancy", "series": "Oxygen vacancies in amorphous In–Hf–Zn oxide (In:Hf:Zn = 3:1:2), from site to site", "method": "Plane-wave PAW DFT in our DFT code, at the one k-point (¼, ¼, ¼) and at the film's own fixed lattice. r²SCAN found the structures, with the middle of a smooth cutoff at 330 eV in the searches and then at 540 eV. HSE06, DD-PBE0 and HISS are single points at those structures, at 510 eV. DD-PBE0 has 1/ε∞ = 0.251 of exact exchange, by the film's calculated ε∞, and HISS is a double range-separated hybrid. An even number of electrons was relaxed without spin, and then tested for a lower magnetic state in r²SCAN, but in the hybrids only at saddles with a narrow gap. \"HSE06, relaxed\" is no single point, but has each structure converged again in HSE06. At each charge DFT relaxed starting structures about the site, and for a full shell that stayed there a learned potential proposed more. The lowest form at the site was taken, which needn't be the lowest in the cell. Where hops were searched, it then settled, step by step, into any lower minimum that it reaches with its electrons kept, either over less than 0.2 eV or, if that minimum is no hop away, by a way no higher than its lowest hop. Values are for the settled form unless they say otherwise. A vacancy lies at that O site of the perfect film which is left over when all O are matched to those by the least movement, so it can move while trapped electrons stay on some of the same metals. An ionised one often settles at another site, and its main level then includes that move. Annealing, which wasn't done, would let an ionised one find lower sites and the glass close up further about it, and so raise its levels. Where no other start held two electrons, some moved metals or an O by 1 to 3 Å to make room for them, and how fast such a form arises is unknown. A formation energy has the Fermi level at the conduction edge, counts O from ½O₂ and H from ½H₂ at rest, and has Kumagai and Oba's correction for a charge's images. A level (q/q′) is the Fermi level at which those charges tie. Levels are counted from the same method's conduction edge in the perfect cell, with its atoms at rest, so a negative one is in the gap and a positive one in the band. That edge is at Γ, from a 2×2×2 mesh. Electrons that spread over more than a quarter of the atoms are the band's, and give no value. Atoms' shares and charges, lengths and harmonic wavenumbers are r²SCAN's. A free energy adds the ideal gas and three modes for each atom that comes or goes, and no other change in the film's vibrations or edges. To see whether the glass itself had relaxed, each full shell's form was undone, with any missing O put back in the best of up to 25 holes. A form one hop away wasn't, and may include such a gain. It's the end of one of the lowest few hops, and others may end lower. A metal counts as bonded to O and to H within 2.65 and 2.45 Å for In, 2.75 and 2.45 Å for Hf and 2.5 and 2.25 Å for Zn. A bond to O is broken or made if it passes that by 0.15 Å on both sides. Coordinates are in Å from the O, the vacant site, the H or the middle of two H.", "film's_making": "The film is modelled by 6 cubic and periodic cells of 145 atoms, with no surface and no hydrogen of their own. They're fully oxidised (In at +3, Hf at +4, Zn at +2), so no cation dopes them, and they have no carriers. A learned potential cooled each from a melt, at 30 K/ps from 1,900 to 700 K, at no pressure. Its cations began mixed at random, and cells so small can't show whether they would separate. 1 more of this film's cells was dropped for beginning to crystallise. r²SCAN relaxed the cells to zero pressure, though a cube keeps a shear stress, mostly of 1 to 2 GPa, and aged them: it put a vacancy (neutral, and +2) or a proton at each O, or a hydride beside each metal atom, relaxed, undid that and relaxed again, and kept forms that were over 0.04 eV lower with no O–O or metal–metal bond. A wider search can still find lower ones. A sputtered or ALD film isn't made so, and its structure may differ.", "known_errors": "A random sample of defects was repeated, across some tens of amorphous oxides of In or Sn with various other cations. At the same structures, 34 r²SCAN levels differed in VASP by 0.03 eV, and 70 formation energies by 0.05 (root mean squares; 2 and 4% of the gap). From each method's conduction edge, 136 levels lay on average 0.53 eV higher in r²SCAN than in the RPA with G₀W₀'s edge, and 0.38 higher in HSE06 (20 and 14% of G₀W₀'s gap). DD-PBE0's and HISS's differed from the RPA's by 2 and 4% of it (root mean squares), though their gaps are 19 and 23% wider. None of those was a one-electron level, or that of a hydroxyl's own search. The following tests are of the same methods in amorphous In–Ga–Zn oxides, and not in this film. At 34 sites r²SCAN's search was repeated with twice the effort and another seed. Of their 60 forms, 49 kept their energy within 0.05 eV. Seven came out lower, by up to 0.4 eV (about 30% of r²SCAN's gap), and four higher, by up to 0.75. Forms in five compositions were relaxed again in cells eight times as large, in r²SCAN at the lower cutoff and with no new search. Some bare vacancies then gave their electrons to the band, and fell by 0.4 to 1.5 eV (30% of r²SCAN's gap or more), so the small cell can hold forms that a film wouldn't. They were all three neutral ones whose filled level lay within 0.3 eV of the conduction edge, three of 13 from there to 0.7, and seven of nine at +1 within 0.6, but none of 13 deeper forms. With electrons kept at the defect, 39 levels moved by 0.05 eV (root mean square; 4% of that gap), and 81 formation energies by 0.06, but 20 others, in which more than five atoms move over 0.5 Å, by 0.18 (15%). Where the ionised vacancy barely stays at its site, how far it settles depends on the search. ", "lab_check": "Nothing that this method gives for defects in this film has been checked against measurements. Against six measured amorphous oxides with Sn or Mg, HSE06's gaps were on average 31% too narrow, and HISS's and DD-PBE0's 12 and 15% off (root mean squares). What follows is of the same method in oxides of In, Ga and Zn alone. We found no measured thermodynamic level or formation energy of this defect in an amorphous film, so those and their trends with composition are unchecked. In crystalline ZnO, each method makes the vacancy deep, with no stable +1 charge, as is observed. Its filled level's depth there was 32% (1.0 eV) less than its absorption peak's energy in HSE06, which misses our bar of 0.8 eV, and 9 to 11% less in DD-PBE0 and HISS. With no bar set, 53 neutral vacancies' filled levels in amorphous InGaZnO₄ were compared with the mean optical depths of states in two sorts of transistor, which were put down to vacancies only by comparison with DFT. On average HSE06's were 17 and 31% too shallow, DD-PBE0's 36 and 13% too deep, and HISS's within 15%. HSE06's gap of amorphous InGaZnO₄ is 21% under measured ones, and DD-PBE0's and HISS's are 8 to 9% over.", "cell": {"atoms": "In30 Hf10 Zn20 O85", "side_Å": 12.2, "film's_density_g/cm³": 7.16}, "site": "cell 1, site 98 (In4), an O that was chosen at random, apart from its cell's others", "that_O_in_the_perfect_film": {"its_metals_(and_how_many_O_each_has)": "In at 2.11 Å (5 O), In at 2.15 Å (4 O), In at 2.20 Å (6 O), In at 2.24 Å (5 O)", "Bader_charge_e": -1.28, "electron's_potential_energy_over_the_mean_at_O_eV": -0.67, "atoms_within_3.5_Å_xyz": "O 0.00 0.00 0.00; In -0.09 2.10 0.01; In 1.24 -0.37 1.71; In -2.05 -0.43 -0.66; In 1.34 -0.62 -1.68; O 0.82 -2.45 -0.84; O -1.89 1.84 -1.15; O 0.72 1.33 -2.54; O -2.47 -0.93 1.37; O 2.70 -1.14 0.58; O 2.04 2.21 -0.20; O 1.25 1.56 2.50; O -1.60 2.60 1.38; O -1.91 -0.24 -2.85; O 0.24 -1.48 3.11"}, "cell's_gap_eV": {"r²SCAN": 1.52, "HSE06": 2.61, "DD-PBE0": 3.32, "HISS": 3.49, "HSE06, relaxed": 2.67}, "calculated_static_permittivity_in_the_correction": 17.2, "charges": [{"charge": "+2", "starting_structures": "29, of which 8 went to another place or bonding", "has_settled_at_another_O_site": {"its_metals_(and_how_many_O_each_has)": "Zn at 1.98 Å (4 O), In at 2.15 Å (5 O), In at 2.16 Å (5 O), In at 2.33 Å (6 O)", "Bader_charge_e": -1.27, "electron's_potential_energy_over_the_mean_at_O_eV": -0.17}, "from_the_chosen_site_Å": 2.87, "film's_change": {"furthest_move": "O by 2.45 Å", "move_over_0.5_Å": "9 O, 5 In and 3 Zn", "bonds_broken": "6 In–O and 5 Zn–O", "bonds_made": "11 In–O, 1 Hf–O and 3 Zn–O"}, "atoms_within_3.5_Å_xyz": "In -0.24 -2.29 0.49; O -0.08 -1.67 -1.68; Zn 0.85 -0.04 -2.26; O 1.65 -1.64 0.83; O 0.15 0.76 2.47; In 2.00 0.19 1.64; O 1.72 2.02 0.38; O -2.57 -0.04 -1.30; In -1.81 1.39 1.94; Zn 0.61 2.88 -1.09; O 2.70 -0.55 -1.64; O -2.25 -2.41 0.01; O -2.63 -0.50 2.09; O 1.74 1.83 -2.35", "formation_energy_eV": {"r²SCAN": 3.24, "HSE06": 3.22, "DD-PBE0": 3.89, "HISS": 4.16}, "of_which_the_images'_correction_in_r²SCAN_eV": 0.2, "formation_energy_at_the_chosen_site,_before_it_settles_eV": {"r²SCAN": 4.27, "HSE06": 4.48, "DD-PBE0": 5.14, "HISS": 5.71, "HSE06, relaxed": 4.53}}, {"charge": "+1", "starting_structures": "9", "trapped_electrons": {"of_the_highest_filled_level": "In with 5 O has 19% (and gains 0.33 e), In with 5 O has 11% (and gains 0.21 e), In with 4 O has 7% (and gains 0.15 e)", "closest_of_those_metals": "In–In at 3.27 Å, against 3.28 in the perfect film"}, "film's_change": {"furthest_move": "In by 1.16 Å", "move_over_0.5_Å": "2 In, 1 Zn and 1 O", "bonds_broken": "3 In–O and 2 Zn–O", "bonds_made": "5 In–O and 1 Zn–O"}, "trapped_electrons'_Kohn–Sham_level_eV": {"r²SCAN": -0.71, "HSE06": -1.18, "DD-PBE0": -1.86, "HISS": -1.66, "HSE06, relaxed": -1.15}, "formation_energy_eV": {"r²SCAN": 4.14, "HSE06": 4.15, "DD-PBE0": 4.5, "HISS": 5.05, "HSE06, relaxed": 4.18}, "of_which_the_images'_correction_in_r²SCAN_eV": 0.04}, {"charge": "0", "starting_structures": "32", "trapped_electrons": {"of_the_highest_filled_level": "In with 4 O has 15% (and gains 0.59 e), In with 4 O has 14% (and gains 0.56 e)", "closest_of_those_metals": "In–In at 2.90 Å, against 3.28 in the perfect film"}, "film's_change": {"furthest_move": "In by 0.99 Å", "move_over_0.5_Å": "1 In, 1 O and 1 Zn", "bonds_broken": "2 In–O and 2 Zn–O", "bonds_made": "2 In–O and 2 Zn–O"}, "atoms_within_3.5_Å_xyz": "In -0.22 1.72 -0.10; In -1.92 -0.57 -0.67; In 1.37 -0.66 -1.81; O 0.69 -2.28 -0.75; O 1.94 2.10 -0.16; O 0.72 1.27 -2.56; O -2.45 -1.00 1.41; In 2.03 -0.36 2.33; O 2.82 -1.18 0.64; O 1.24 1.57 2.60; O -1.61 2.58 1.28; Zn -1.37 -0.62 2.94; O -1.72 2.52 -1.50; O 0.42 -1.47 3.08; O -1.91 -0.18 -2.89", "trapped_electrons'_Kohn–Sham_level_eV": {"r²SCAN": -1.13, "HSE06": -1.77, "DD-PBE0": -2.46, "HISS": -2.34, "HSE06, relaxed": -1.83}, "formation_energy_eV": {"r²SCAN": 3.65, "HSE06": 3.4, "DD-PBE0": 3.41, "HISS": 3.89, "HSE06, relaxed": 3.39}}], "level_(+2/0)_from_the_conduction_edge_eV": {"r²SCAN": 0.21, "HSE06": 0.09, "DD-PBE0": -0.24, "HISS": -0.13}, "stable_charge_at_the_conduction_edge,_before_any_hop": {"r²SCAN": "+2", "HSE06": "+2", "DD-PBE0": "0", "HISS": "0"}, "those_methods_agree_on_it": false, "levels_with_every_charge_at_the_chosen_site_eV": {"(+2/0)": {"r²SCAN": -0.31, "HSE06": -0.54, "DD-PBE0": -0.86, "HISS": -0.91, "HSE06, relaxed": -0.57}, "(+2/+1)": {"r²SCAN": -0.13, "HSE06": -0.33, "DD-PBE0": -0.65, "HISS": -0.66, "HSE06, relaxed": -0.35}, "(+1/0)": {"r²SCAN": -0.48, "HSE06": -0.75, "DD-PBE0": -1.08, "HISS": -1.15, "HSE06, relaxed": -0.79}}, "correlation_energy_U_there,_the_second_electron's_level_less_the_first's_eV": {"r²SCAN": -0.35, "HSE06": -0.42, "DD-PBE0": -0.44, "HISS": -0.49, "HSE06, relaxed": -0.44}, "notes": ["At charge +2, relaxing in HSE06 led to another structure, with a move of 1.0 Å, so that has no value.", "At charge +2, the film doesn't go back once the defect is undone, but in r²SCAN stays 0.22 eV over where it began."], "note_on_the_runs": "A run of rough relaxations has up to four, with the time of all and the steps of the longest.", "run_times": ["rough r²SCAN relaxations of a search, in our DFT code, 42 runs (144 to 145 atoms): 49 to 1,637 s each on 4 vCPUs (AMD EPYC, AMD EPYC 9755, Intel Xeon).", "relaxations with a learned potential, and not DFT, 2 runs (144 atoms): 6 to 8 s each on one shared H100.", "r²SCAN relaxation and single point, in our DFT code, 6 runs (144 to 145 atoms): 206 to 665 s each on 8 vCPUs (AMD EPYC, AMD EPYC 9755, Intel Xeon).", "single points in HSE06, DD-PBE0, HISS, with the search for lower states, in our DFT code, 5 runs (144 to 145 atoms): 41 to 96 s each on one H100.", "HSE06 relaxation and single point, in our DFT code, 5 runs (144 to 145 atoms): 22 to 57 s each on one H100.", "the molecule O₂ in each method, in our DFT code (2 atoms): 559 s on 8 vCPUs (Intel Xeon).", "r²SCAN force constants by finite differences, in our DFT code (145 atoms): 208 s on 8 vCPUs (AMD EPYC 9755).", "single points in r²SCAN, HSE06, DD-PBE0, HISS, with the search for lower states, in our DFT code (145 atoms): 115 s on one H100.", "single points in HSE06, with the search for lower states, in our DFT code (145 atoms): 39 s on one H100."]}